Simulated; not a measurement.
{"formula": "Li5NBr2", "space_group": "Immm", "property": "phonon spectrum", "method": {"name": "harmonic phonons by finite displacements in r²SCAN", "program": "The DFT code for the forces and phonopy 4.13 for the interpolation, with our own scripts for the force constants and sums", "known_error": "In our tests of r²SCAN on insulators without moments, the highest optical frequency at Γ, without any longitudinal shift, was typically 1.3% from the measured one (91 crystals) and the entropy at 298 K 1.2% (62), with nine in ten within about 6 and 4%, but one soft polar mode was 30% too low."}, "notes": ["The force constants are from frozen waves at 12 distinct wavevectors, on a superlattice that is at least 14 Å across.", "The LO–TO splitting is from Born charges and ε∞ found by perturbation theory with r²SCAN.", "The optical frequencies at Γ are without the shift of the longitudinal modes.", "The sums over the modes are given whether or not the crystal survives to each temperature, and leave out anharmonicity and thermal expansion.", "An instability between the calculated wavevectors could be missed, as could a weak one to a uniform strain.", "The Debye temperature is that of a Debye spectrum with the same mean frequency, and can lie far from the usual one, which rests on the sound waves.", "The dispersion's lines are in the reciprocal axes of the conventional cell, and run from Γ up to the wave that doubles the primitive cell. A point with * is interpolated, which is least sure for the lowest branches, and can make a real mode imaginary. At ζ = 0 the longitudinal modes have their shift for that direction.", "Wavevectors q are in the reciprocal axes of the conventional cell.", "The remaining notes are on the crystal's structure and ground state.", "The gap in r²SCAN is typically 20 to 30% too narrow, by our tests."], "structure": {"cell": {"a": 3.891, "b": 6.02, "c": 11.733}, "sites": [["Li", "2a", 0, 0, 0], ["Li", "8l", 0, 0.2836, 0.3807], ["N", "2b", 0, 0.5, 0.5], ["Br", "4j", 0.5, 0, 0.3259]], "relaxed_in": "r²SCAN", "starting_structure": "a calculated one from the Materials Project"}, "values": {"has_imaginary_modes": false, "highest_frequency_cm-1": 687, "optical_frequencies_at_gamma_cm-1": [82, 92, 100, 131, 139, 147, 149, 221, 240, 263, 269, 309, 352, 371, 399, 457, 462, 563, 584, 614, 655], "highest_longitudinal_frequency_at_gamma_cm-1": 687, "frequencies_at_zone_boundary_cm-1": {"q = (0, 0, 1)": [55, 55, 56, 72, 82, 88, 131, 135, 140, 162, 229, 250, 252, 272, 274, 368, 407, 428, 442, 456, 568, 585, 655, 678], "q = (0, 1/2, 1/2)": [60, 67, 70, 72, 84, 99, 124, 142, 158, 171, 244, 252, 256, 273, 283, 348, 372, 409, 443, 502, 558, 602, 643, 655], "q = (1/2, 0, 1/2)": [63, 72, 73, 86, 112, 116, 127, 138, 167, 181, 183, 257, 295, 322, 360, 380, 382, 454, 461, 503, 525, 584, 607, 643], "q = (1/2, 1/2, 0)": [63, 70, 76, 81, 111, 117, 148, 157, 166, 171, 196, 258, 307, 331, 340, 373, 416, 437, 464, 500, 504, 586, 606, 641]}, "dispersion_cm-1": {"(ζ, 0, 0)": {"ζ = 0": [0, 0, 0, 82, 92, 100, 131, 147, 149, 161, 221, 240, 263, 269, 309, 352, 399, 445, 457, 462, 563, 584, 614, 687], "ζ = 1/4*": [43, 57, 87, 91, 98, 98, 110, 139, 161, 198, 210, 246, 254, 293, 353, 379, 398, 436, 462, 464, 537, 582, 607, 677], "ζ = 1/2": [61, 63, 82, 86, 111, 117, 130, 135, 166, 167, 201, 257, 287, 322, 373, 376, 380, 452, 461, 502, 527, 584, 606, 643], "ζ = 3/4*": [65, 71, 81, 82, 90, 104, 111, 127, 145, 194, 224, 243, 258, 294, 338, 388, 395, 446, 452, 457, 530, 585, 642, 668], "ζ = 1": [55, 55, 56, 72, 82, 88, 131, 135, 140, 162, 229, 250, 252, 272, 274, 368, 407, 428, 442, 456, 568, 585, 655, 678]}, "(0, ζ, 0)": {"ζ = 0": [0, 0, 0, 82, 92, 100, 139, 147, 149, 164, 240, 243, 263, 269, 309, 352, 371, 407, 457, 462, 563, 614, 649, 655], "ζ = 1/4*": [32, 37, 57, 77, 86, 97, 127, 146, 159, 162, 238, 249, 267, 273, 298, 348, 370, 408, 445, 486, 561, 607, 648, 655], "ζ = 1/2": [60, 67, 70, 75, 85, 97, 124, 149, 151, 169, 244, 254, 256, 273, 278, 353, 372, 412, 439, 499, 558, 612, 637, 655], "ζ = 3/4*": [58, 63, 66, 73, 80, 99, 138, 138, 147, 159, 240, 247, 251, 270, 272, 372, 388, 419, 440, 474, 562, 610, 651, 655], "ζ = 1": [55, 55, 56, 72, 82, 88, 131, 135, 140, 162, 229, 250, 252, 272, 274, 368, 407, 428, 442, 456, 568, 585, 655, 678]}, "(0, 0, ζ)": {"ζ = 0": [0, 0, 0, 82, 92, 100, 131, 139, 149, 183, 221, 240, 263, 269, 314, 352, 371, 399, 462, 468, 563, 584, 655, 677], "ζ = 1/4*": [15, 17, 31, 80, 91, 97, 132, 139, 146, 181, 223, 241, 262, 270, 304, 366, 371, 400, 461, 466, 564, 584, 655, 677], "ζ = 1/2": [29, 33, 58, 75, 87, 89, 133, 139, 140, 175, 226, 243, 260, 270, 288, 370, 390, 403, 459, 461, 565, 585, 655, 677], "ζ = 3/4*": [43, 47, 66, 78, 79, 84, 133, 135, 140, 167, 228, 247, 256, 271, 278, 369, 406, 413, 451, 457, 567, 585, 655, 678], "ζ = 1": [55, 55, 56, 72, 82, 88, 131, 135, 140, 162, 229, 250, 252, 272, 274, 368, 407, 428, 442, 456, 568, 585, 655, 678]}}, "density_of_states": {"bin_width_cm-1": 40, "percent_of_modes": [1, 12, 12, 11, 6, 5, 8, 4, 5, 5, 6, 7, 3, 3, 3, 5, 5, 0]}, "mean_frequency_cm-1": 291, "mean_frequency_by_element_cm-1": {"Li": 345, "N": 434, "Br": 86}, "debye_temperature_of_the_mean_frequency_K": 559, "widest_gap_cm-1": 14, "branch_groups": [{"branches": 21, "range_cm-1": [0, 568], "kinetic_energy_percent": {"Li": 63, "Br": 29}}, {"branches": 3, "range_cm-1": [582, 687], "kinetic_energy_percent": {"Li": 60, "N": 40}}], "zero_point_energy_meV_per_atom": 54.2, "vibrational_free_energy_meV_per_atom": {"50 K": 54, "100 K": 51, "200 K": 37, "298 K": 15, "600 K": -91, "1000 K": -289}, "vibrational_entropy_J_per_K_mol_atoms": {"50 K": 2.9, "100 K": 8.3, "200 K": 17.9, "298 K": 25.5, "600 K": 41.1, "1000 K": 53.4}, "isochoric_heat_capacity_J_per_K_mol_atoms": {"50 K": 5.3, "100 K": 10.6, "200 K": 17.2, "298 K": 20.5, "600 K": 23.6, "1000 K": 24.4}, "isochoric_specific_heat_at_298_K_J_per_g_K": 0.785, "mean_on_site_force_constant_N_per_m": {"Li": 59, "N": 183, "Br": 40}, "rms_displacement_along_one_axis_at_298_K_Å": {"Li": 0.158, "N": 0.109, "Br": 0.131}, "rms_displacement_along_one_axis_at_0_K_Å": {"Li": 0.097, "N": 0.063, "Br": 0.052}, "rms_displacement_by_axis_at_298_K_Å": {"Li": {"a": 0.152, "b": 0.162, "c": 0.16}, "N": {"a": 0.096, "b": 0.114, "c": 0.115}, "Br": {"a": 0.12, "b": 0.13, "c": 0.141}}}, "ground_state": {"method": "r²SCAN", "program": "dft", "energy_above_hull_meV_per_atom": 0, "magnetic_order": "none"}, "notes_on_the_results": {"notes": ["The zone's boundary is listed only where a wave doubles the cell. The softest mode there has 98% of its kinetic energy on Br, and moves the atoms mostly along a. Br moves furthest.", "The remaining notes are on the crystal's structure and ground state.", "An estimate puts this formula's other structure higher. It rests on a stored DFT result in the DFT code's r²SCAN+rVV10, shifted by a fit to the scale of the DFT code's r²SCAN. Only the shift depends on a structure that a learned potential relaxed."]}, "run_times": {"this_property": ["r²SCAN single point, 40 runs: from 7 s (8 atoms, 128 k-points) to 22 s (16 atoms, 64 k-points) on 4 vCPUs (AMD EPYC), summing to 11 min.", "r²SCAN single point, 42 runs (32 atoms, 32 k-points): 7 to 22 s each on 16 vCPUs, summing to 8.8 min.", "r²SCAN DFPT permittivity and Born charges with their ground state (8 atoms, 120 k-points, further k-points of its own for the field's response): 10 s on 16 vCPUs (AMD EPYC).", "phonopy, phonon spectrum and thermal properties from given force constants (8 atoms): 4 s on 4 vCPUs (AMD EPYC).", "phonopy, phonon density of states from given force constants (8 atoms): 2 s on 4 vCPUs (AMD EPYC).", "phonopy, phonon dispersion from given force constants (8 atoms): 2 s on 4 vCPUs (AMD EPYC).", "Together these used 3.1 vCPU-hours."]}}